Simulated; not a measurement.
{"formula": "GaCrTaO6", "space_group": "P4_2nm", "property": "electronic permittivity and Born charges", "method": {"name": "HSE06 perturbation theory, with the ions held, on the structure from r²SCAN+U (U = 1 eV on Cr), in its magnetic order", "program": "dft", "known_error": "In our tests of HSE06 on 15 magnetic insulators, beside four in which it gave no value or didn't finish, the electronic permittivity was typically 6% from the measured one, and no crystal's mean error was much over 10%, except in two compounds of Eu, whose values were 20 and 51% too high."}, "notes": ["The indices and the reflectance, at normal incidence, hold well below the gap and above the vibrations, and the polarisability is by Clausius and Mossotti's relation. A single permittivity is a mean over directions, and the single index and the reflectance follow from the mean electronic permittivity. The principal indices are listed lowest first, and the birefringence is their spread.", "Tensors have x along a and y in the plane of a and b, and a Born tensor is that of the atom at its site's listed position, with a row for each direction of the field. An element's sites are numbered in the structure's order.", "The values leave out spin–orbit coupling.", "The remaining notes are on the crystal's structure and ground state.", "r²SCAN+U can choose the wrong magnetic order, or give one to a crystal that really has none."], "caution": "Some of these results are doubtful; see the notes after them.", "structure": {"cell": {"a": 4.56, "c": 8.979}, "sites": [["Ga", "2a", 0, 0, 0], ["Cr", "2a", 0, 0, 0.3315], ["Ta", "2a", 0, 0, 0.6624], ["O", "4c", 0.1937, 0.1937, 0.1705], ["O", "4c", 0.1968, 0.1968, 0.4971], ["O", "4c", 0.2061, 0.2061, 0.8316]], "relaxed_in": "r²SCAN+U (U = 1 eV on Cr)", "starting_structure": "a calculated one from the Alexandria database"}, "values": {"electronic_permittivity": 5.83, "refractive_index": 2.41, "principal_refractive_indices": [2.405, 2.42, 2.42], "birefringence": 0.015, "reflectance_below_the_gap": 0.172, "electronic_polarisability_Å3_per_formula_unit": 13.7, "electronic_permittivity_tensor": [[5.85, 0, 0], [0, 5.85, 0], [0, 0, 5.78]], "born_charges_e": [{"site": "Ga", "mean": 3.83, "tensor": [[3.81, -0.2, 0], [-0.2, 3.81, 0], [0, 0, 3.89]]}, {"site": "Cr", "mean": 5.67, "tensor": [[5.7, -1.46, 0], [-1.46, 5.7, 0], [0, 0, 5.6]]}, {"site": "Ta", "mean": 7.89, "tensor": [[7.82, -0.44, 0], [-0.44, 7.82, 0], [0, 0, 8.03]]}, {"site": "O1", "mean": -2.94, "tensor": [[-3.16, -1.71, 0.73], [-1.71, -3.16, 0.73], [0.6, 0.6, -2.5]]}, {"site": "O2", "mean": -2.66, "tensor": [[-2.14, -0.73, 0.35], [-0.73, -2.14, 0.35], [0.09, 0.09, -3.69]]}, {"site": "O3", "mean": -3.1, "tensor": [[-3.37, -2.01, -0.74], [-2.01, -3.37, -0.74], [-0.5, -0.5, -2.58]]}]}, "ground_state": {"method": "r²SCAN+U", "program": "dft", "energy_above_hull_meV_per_atom": 58, "magnetic_order": "ferromagnetic", "kind_of_order_is_decided_in_this_method": false}, "notes_on_the_results": {"notes": ["Where the gap without exact exchange is narrow or closed, as it is here, HSE06's electronic permittivity can be far off.", "The structure's stability wasn't tested in HSE06. In r²SCAN+U a vibration at Γ is imaginary, at 172i cm⁻¹.", "The remaining notes are on the crystal's structure and ground state.", "The magnetic order is undecided, since the lowest states are too close to rank with confidence.", "The gap depends on the order: in r²SCAN+U and on the same k-points, another state, with opposed spins and no net moment, has a gap that is 0.32 eV wider.", "In our tests on oxides of tetravalent or pentavalent Cr, so narrow a gap in r²SCAN with a U was typically a quarter of HSE06's. So it may be several times too narrow, though the only one that we could set against measurement was too wide."]}, "run_times": {"this_property": ["HSE06 single point (18 atoms, 75 k-points, spin-polarised): 3.6 min on 16 vCPUs (Intel Xeon).", "HSE06 DFPT permittivity and Born charges with their ground state (18 atoms, 75 k-points, further k-points of its own for the field's response, spin-polarised): 8.1 min on 32 vCPUs (Intel Xeon).", "Together these used 5.3 vCPU-hours."]}}